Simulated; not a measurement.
{"formula": "Nd2O3", "space_group": "P-3m1", "property": "electric field gradients and quadrupole couplings", "method": {"name": "r²SCAN", "program": "our DFT code", "known_error": "In our tests on 74 crystals, 83 quadrupole couplings of various elements lay typically 10% from the measured ones, and within 25% four times in five, though small ones can be far off."}, "notes": ["The gradients are for atoms at rest. Vzz is the tensor's principal value of largest size. A coupling is the size of eQVzz/h, for the isotope's tabulated quadrupole moment Q (Stone, IAEA, INDC(NDS)-0833, 2021). A site's number counts its element's sites in the structure's order.", "Any hyperfine field from the 4f moments of Nd is left out.", "The remaining notes are on the crystal's structure and ground state.", "A real form can lie above another if it is made at high pressure or temperature. DFT can also misrank two forms, as r²SCAN puts rutile above anatase, and hcp Co above bcc.", "Nd is calculated as trivalent, with its 4f electrons held in the core, so their moment and levels are left out. Its PAW file is pslibrary's, regenerated with an added f projector that was set by agreement with VASP.", "The gap in r²SCAN is usually too narrow, but the 4f levels that are left out, above all Pr's and Tb's, can really lie inside a wide gap, and make the real one narrower still."], "caution": "The crystal's structure or ground state is in some doubt; see the notes after the results.", "structure": {"cell": {"a": 3.851, "c": 6.03}, "sites": [["Nd", "2d", "1/3", "2/3", 0.2478], ["O", "1a", 0, 0, 0], ["O", "2d", "1/3", "2/3", 0.6454]], "relaxed_in": "r²SCAN", "starting_structure": "a calculated one from the Materials Project"}, "values": {"sites": {"Nd": {"Vzz_1e21_V_per_m2": null}, "O1": {"Vzz_1e21_V_per_m2": -1.66, "asymmetry": 0.0, "Vzz_axis": "along c", "isotope": "17O", "quadrupole_coupling_size_MHz": 1.03, "highest_NQR_line_MHz": 0.308}, "O2": {"Vzz_1e21_V_per_m2": 0.61, "asymmetry": 0.0, "Vzz_axis": "along c (towards a neighbouring Nd)", "isotope": "17O", "quadrupole_coupling_size_MHz": 0.376, "highest_NQR_line_MHz": 0.113}}}, "ground_state": {"method": "r²SCAN", "program": "our DFT code", "energy_above_hull_meV_per_atom": 6, "magnetic_order_without_4f_moments": "none"}, "notes_on_the_results": {"notes": ["In 10²¹ V/m², Vzz comes out as +12.5 (asymmetry 0.00) at Nd. That isn't given as a value, since the 4f electrons are frozen as a round shell, which leaves out their own gradient.", "By Löwdin's projections, O1's p orbital along the axis of Vzz holds 1.71 electrons, and the two across it 1.67 each on average; O2's p orbital along the axis of Vzz holds 1.65 electrons, and the two across it 1.66 each on average. These counts move charge from anions to cations, so they compare only between sites with like neighbours, and to about 0.03 electron. In our tests an imbalance of under 0.2 electron followed the gradient poorly.", "The remaining notes are on the crystal's structure and ground state.", "The crystal lies 6 meV per atom above another structure of this formula, a measured one (COD 1537846) in space group Ia-3."]}, "run_times": {"this_property": ["Our DFT code, r²SCAN single point with electric field gradients (5 atoms, 600 k-points): 5 s on 4 vCPUs (AMD EPYC).", "Our DFT code, r²SCAN single point (5 atoms, 600 k-points): 7 s on 4 vCPUs (AMD EPYC).", "Together these used 48 vCPU-seconds."]}}